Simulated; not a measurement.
{"formula": "Ag3Co(CN)6", "space_group": "P-31m", "property": "Bader charges", "method": {"name": "r²SCAN, with Bader's analysis of the density", "program": "our DFT code", "known_error": "In our tests on over 100 crystals, our DFT code's and VASP's mean charges of an element differed by 0.01 e in the median, and by about 0.3 e at most, in perchlorates, where our DFT code's match a calculation with all the electrons."}, "notes": ["A Bader charge is not an oxidation state: in a salt it's usually smaller, and in an alloy it also counts how the atoms share the space.", "Our own script averages the atoms' charges, and gives any maximum of the density on a bond between two like atoms of a non-metal or metalloid to those atoms.", "The remaining notes are on the crystal's structure and ground state.", "The gap in r²SCAN is typically 20 to 30% too narrow, by our tests."], "caution": "The crystal's structure or ground state is in some doubt; see the notes after the results.", "values": {"mean_charges_e": {"Ag": 0.65, "Co": 1.03, "C": 0.94, "N": -1.44}, "mean_basin_volumes_Å3": {"Ag": 23.2, "Co": 7.7, "C": 10.5, "N": 20.7}}, "structure": {"cell": {"a": 6.658, "c": 7.411}, "sites": [["Ag", "3f", 0.5, 0, 0], ["Co", "1b", 0, 0, 0.5], ["C", "6k", 0.2218, 0, 0.3462], ["N", "6k", 0.3455, 0, 0.2366]], "relaxed_in": "r²SCAN", "starting_structure": "a calculated one from the Materials Project"}, "ground_state": {"method": "r²SCAN", "program": "our DFT code", "energy_above_hull_meV_per_atom": 370, "magnetic_order": "none"}, "notes_on_the_results": {"notes": ["The basins leave out 7% of the cell, where the density is under 0.001 electrons per bohr³.", "The remaining notes are on the crystal's structure and ground state.", "The crystal's relaxation moved far from the starting structure."]}, "run_times": {"this_property": ["Our DFT code, r²SCAN single point with Bader charges (16 atoms, 150 k-points): 34 s on 4 vCPUs (AMD EPYC)."]}}